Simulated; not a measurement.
{"subject": "Diffusion of one Ir adatom at a B step (with a triangular microfacet) of Ti(0001)", "series": ["Adatoms at a B step (with a triangular microfacet) of Ti(0001), in which the adatom changes", "Ir adatoms at a B step (with a triangular microfacet) of metals' close-packed faces, in which the substrate's metal changes"], "substrate": "The cell has Ti₁₀₈ and one adatom, in 8.70 × 20.62 Å at 90°, and is 25.3 Å high. It was cut from the hcp crystal (a = 2.901 Å in PBEsol, and r²SCAN+rVV10's c/a of 1.580), with close-packed rows along x, and its lowest 54 atoms are held. The slab is the vicinal (1 0 -1 8) face, whose straight steps have no kinks and lie only four or five rows apart. In PBEsol the slab's moments of over 0.3 μB are of both signs. The clean slab was relaxed in each semilocal method, also from one random shake, which found nothing lower by over 0.02 eV. No other reconstruction was tried, whatever the real face does.", "method": {"PBEsol": "Plane-wave PAW in the DFT code, with a cutoff of 420 eV (the middle of a smooth one), 4 × 2 k-points shifted off Γ, Gaussian smearing of 0.15 eV extrapolated to zero, and a dipole correction. Spin is collinear, with a free moment. Each site and saddle is converged to 0.03 eV/Å on DFT's own forces, and each saddle's DFT curvature along its path is negative or nearly zero, unless a doubt says otherwise. Forces had an SCF tolerance of 1e-6 eV an atom, which is looser than the default. Each energy had the default, and the program's search for lower electronic states. In a magnetic slab that search keeps the order of the slab's moments.", "r²SCAN+rVV10": "Converged in the same way at its own lattice constant (+0.9%), with a cutoff of 570 eV. PBEsol's points didn't give its barriers, so it had a search of its own, from those paths.", "RPBE": "Converged in the same way at its own lattice constant (+2.3%), with a cutoff of 420 eV. PBEsol's points didn't give its barriers, so it had a search of its own, from those paths.", "search": "The learned potential PET-MAD-S v1.6.0 and then PET-OMAD-S v1.0.0, corrected to this case's 66 PBEsol points, proposed the structures. From 21 unlike places it found 6 sites and traced 7 paths between sites, and 1 exchange with one surface atom, of which DFT followed the lowest if it came within about 0.6 eV of the hops. Every energy here is DFT's, but which sites a saddle joins, and the stability of each point in other directions, rest on that corrected potential.", "left_out": "The energies have no zero-point or thermal part, and no spin–orbit coupling. The cell is neutral, and the surface has no defects but those named."}, "known_errors": ["Against 5 measured barriers along steps, r²SCAN+rVV10's median error is 35% (0.27 eV), and against 10 measured Ehrlich–Schwoebel barriers it is 0.15 eV (120% of their mean size), with 0.68 eV the worst. PBEsol's are 39% and 136%, and RPBE's 30% and 98%. Always guessing the median measured value would err by 18% and 0.05 eV (44%), so both miss our marks. It was noticed afterwards that one measured descent probably counts from a trap at the step's brink. Counted so, r²SCAN+rVV10's median error falls to 0.10 eV (85%), which still misses. Real steps have kinks, at which descent can be easier. On flat faces, mostly of metals, r²SCAN+rVV10's barriers have a median error of 26% against 87 measurements, which misses our mark of 20%.", "Against 26 measured adsorption energies of metal atoms, nearly all on metals, r²SCAN+rVV10's median error is 26% (0.53 eV; always guessing the measured median gives 15%), and it binds too strongly in 21. That misses our mark of 10%.", "A harder search from other starts, begun on another potential, was made for 7 random cases of this sort (1 slower one had not ended, and may do worse). It changed none of 27 barriers by over 0.03 eV, and 1 more had a value in only one of the searches. Rearranged structures are only met by chance, and it met one over 0.1 eV below the usual search's lowest in none of those cases.", "In 4 random cases at steps, one more layer with a finer k-mesh and more vacuum changed barriers by a mean of 0.02 eV (4% of their mean size) and at most 0.05 eV, and adsorption energies by a mean of 0.01 eV (1% or less of their mean size) and at most 0.01 eV. It changed one case's Ehrlich–Schwoebel barriers by more, from +0.09 to -0.06 eV by a hop, and from -0.07 to -0.16 by exchange. Wider terraces weren't tried. "], "meanings": "An adsorption energy is from the clean slab and the free atom, and is negative where the atom binds. The terrace's hop runs along the step, between the first and second rows behind the edge's own. A barrier for descending counts from the lowest site at the brink, or from the terrace's if the brink has none. An Ehrlich–Schwoebel barrier is the descent's saddle less that of the terrace's hop. In an exchange the adatom takes the place of an atom of the edge, and pushes it out to the step's foot. Exchange on the terrace and along the foot isn't covered, though on some (100) faces it is the terrace's easier move.", "energies_eV": {"barrier for hopping on the terrace": {"PBEsol": 0.282, "RPBE": 0.226}, "barrier for hopping along the step's foot": {"PBEsol": 0.143, "r²SCAN+rVV10": 0.158, "RPBE": 0.121}, "barrier for descending by a hop": {"PBEsol": 1.426}, "Ehrlich–Schwoebel barrier, by a hop": {"PBEsol": 1.198}, "barrier for descending by exchange": {"PBEsol": 0.196, "r²SCAN+rVV10": 0.207, "RPBE": 0.376}, "Ehrlich–Schwoebel barrier, by exchange": {"PBEsol": -0.032, "RPBE": 0.079}, "energy at the step's foot, from the terrace": {"PBEsol": -0.562, "RPBE": -0.39}, "adsorption energy at the step's foot": {"PBEsol": -9.791, "r²SCAN+rVV10": -8.955, "RPBE": -8.055}}, "not_found": ["r²SCAN+rVV10 has no barrier for hopping on the terrace, as its search found no stable site or no path for that.", "The barrier for descending by a hop isn't given in r²SCAN+rVV10, as its search missed the leading method's route, whose saddle is lower in it.", "The barrier for descending by a hop isn't given in RPBE, as its search missed the leading method's route, whose saddle is lower in it."], "agreement_between_methods": ["The barrier for hopping along the step's foot spans 0.037 eV among these 3 methods, or 26% of their mean size.", "They disagree on the sign of the Ehrlich–Schwoebel barrier, by exchange.", "The adsorption energy at the step's foot spans 1.736 eV among these 3 methods, or 19% of their mean size."], "rates_per_second": {"about": "At 25, 100, 250 and 400 °C, for crossing one copy of that saddle from the site that its barrier counts from, by transition-state theory with no tunnelling or recrossing. Every method takes PBEsol's prefactors, which treat the adatom alone, on a held slab, as a quantum harmonic oscillator. The prefactors haven't been checked against measurements, and an error of 0.1 eV in a barrier changes a rate 49-fold at 25 °C and 5.6-fold at 400 °C.", "hopping on the terrace": {"prefactor": "2.0e12, 2.0e12, 2.0e12, 2.0e12 (from vibrations of 1.7, 2.8 and 5.0 THz at the site, and 2.4 and 4.8 THz across the saddle)", "PBEsol": "3.4e7, 3.1e8, 3.8e9, 1.5e10", "RPBE": "3.0e8, 1.8e9, 1.3e10, 4.1e10", "fastest_over_slowest": "8.8, 5.7, 3.5, 2.6"}, "hopping along the step's foot": {"prefactor": "2.0e12, 2.0e12, 2.0e12, 2.0e12 (assumed to be that for hopping on the terrace, so these rates may be tenfold off or more)", "note": "The barrier is under 3 kT from 250 °C in RPBE, and from 400 °C in PBEsol and r²SCAN+rVV10. The motion is then no longer by separate hops, and the rate is only a scale.", "PBEsol": "7.7e9, 2.3e10, 8.4e10, 1.7e11", "r²SCAN+rVV10": "4.3e9, 1.5e10, 6.0e10, 1.3e11", "RPBE": "1.8e10, 4.7e10, 1.4e11, 2.5e11", "fastest_over_slowest": "4.2, 3.2, 2.3, 1.9"}, "descending by a hop": {"prefactor": "1.7e12, 1.6e12, 1.6e12, 1.6e12 (from vibrations of 1.8, 2.8 and 5.0 THz at the site, and 3.7 and 4.1 THz across the saddle)", "PBEsol": "1.3e-12, 9.1e-8, 3.0e-2, 3.5e1"}, "descending by exchange": {"prefactor": "2.0e12, 2.0e12, 2.0e12, 2.0e12 (assumed to be that for hopping on the terrace, so these rates may be tenfold off or more)", "PBEsol": "9.8e8, 4.5e9, 2.6e10, 6.8e10", "r²SCAN+rVV10": "6.4e8, 3.2e9, 2.0e10, 5.6e10", "RPBE": "8.9e5, 1.7e7, 4.8e8, 3.1e9", "fastest_over_slowest": "1.1e3, 2.7e2, 54, 22"}}, "sites_and_saddles_in_PBEsol": {"terrace site": {"nearest_neighbours_A": "1 Ti at 2.33, 1 Ti at 2.34, 1 Ti at 2.49", "distance_beyond_the_edge's_row_A": -3.58, "height_over_the_edge's_row_A": 1.77, "most_displaced_atom_of_the_slab": "Ti, by 0.26 Å", "adatom's_Hirshfeld_moment_muB_along_the_top_layer's": 0.0, "change_in_the_work_function_eV": -0.01, "atoms_around_the_adatom_A": "Ir 0.00 0.00 0.00; Ti -0.36 -1.14 -2.00; Ti 1.15 1.45 -1.43; Ti -1.69 1.32 -1.25; Ti 2.38 -1.07 -1.72; Ti -3.25 -1.13 -1.84; Ti -0.33 3.85 -0.94; Ti 1.13 0.12 -3.91"}, "saddle on the terrace": {"energy_over_the_terrace_site_eV": 0.282, "nearest_neighbours_A": "1 Ti at 2.33, 2 Ti at 2.42", "distance_beyond_the_edge's_row_A": -3.92, "height_over_the_edge's_row_A": 1.8, "most_displaced_atom_of_the_slab": "Ti, by 0.15 Å", "adatom's_Hirshfeld_moment_muB_along_the_top_layer's": 0.0, "change_in_the_work_function_eV": 0.0, "adatom's_rough_share_of_the_motion_along_the_path": 0.61, "atoms_around_the_adatom_A": "Ir 0.00 0.00 0.00; Ti 0.00 1.85 -1.42; Ti -1.40 -0.78 -1.81; Ti 1.40 -0.78 -1.81; Ti -2.88 1.69 -1.19; Ti 2.88 1.69 -1.19; Ti 0.00 0.42 -3.88; Ti 0.00 -3.38 -2.34"}, "site at the brink": {"energy_over_the_terrace_site_eV": 0.054, "nearest_neighbours_A": "1 Ti at 2.33, 1 Ti at 2.34, 1 Ti at 2.45", "distance_beyond_the_edge's_row_A": -0.98, "height_over_the_edge's_row_A": 1.67, "most_displaced_atom_of_the_slab": "Ti, by 0.21 Å", "adatom's_Hirshfeld_moment_muB_along_the_top_layer's": 0.0, "change_in_the_work_function_eV": 0.05, "atoms_around_the_adatom_A": "Ir 0.00 0.00 0.00; Ti -1.20 1.39 -1.44; Ti 0.30 -1.22 -1.98; Ti 1.63 1.26 -1.32; Ti -2.48 -1.02 -1.66; Ti 3.21 -1.10 -1.74; Ti -1.16 -0.01 -3.88"}, "saddle of the descent by a hop": {"energy_over_the_terrace_site_eV": 1.48, "nearest_neighbours_A": "1 Ti at 2.33, 1 Ti at 2.37, 1 Ti at 2.49, 1 Ti at 2.60", "distance_beyond_the_edge's_row_A": 0.54, "height_over_the_edge's_row_A": 0.78, "most_displaced_atom_of_the_slab": "Ti, by 0.85 Å", "adatom's_Hirshfeld_moment_muB_along_the_top_layer's": 0.0, "change_in_the_work_function_eV": 0.1, "adatom's_rough_share_of_the_motion_along_the_path": 0.8, "atoms_around_the_adatom_A": "Ir 0.00 0.00 0.00; Ti 2.15 -0.26 -0.84; Ti -1.96 -0.77 -1.09; Ti 0.14 0.55 -2.43; Ti 0.26 -2.35 -1.09; Ti -1.22 -1.81 -3.36; Ti -1.30 3.15 -2.15; Ti 1.75 -1.70 -3.25; Ti 1.65 3.04 -2.13; Ti -2.78 0.90 -2.94"}, "saddle of the descent by exchange": {"energy_over_the_terrace_site_eV": 0.25, "nearest_neighbours_A": "1 Ti at 2.41, 1 Ti at 2.42, 1 Ti at 2.49, 1 Ti at 2.53", "distance_beyond_the_edge's_row_A": -1.06, "height_over_the_edge's_row_A": 1.24, "most_displaced_atom_of_the_slab": "Ti, by 0.88 Å", "adatom's_Hirshfeld_moment_muB_along_the_top_layer's": 0.01, "change_in_the_work_function_eV": 0.05, "adatom's_rough_share_of_the_motion_along_the_path": 0.18, "atoms_around_the_adatom_A": "Ir 0.00 0.00 0.00; Ti -0.62 2.17 -0.86; Ti 1.18 -1.54 -1.45; Ti 1.98 1.11 -1.03; Ti -1.89 -1.15 -1.23; Ti -0.33 0.14 -2.97; Ti -3.33 1.34 -0.98; Ti 0.94 2.56 -2.98; Ti 2.46 -0.06 -3.39"}, "site at the step's foot": {"energy_over_the_terrace_site_eV": -0.562, "nearest_neighbours_A": "1 Ti at 2.37, 1 Ti at 2.40, 2 Ti at 2.47", "distance_beyond_the_edge's_row_A": 1.81, "height_over_the_edge's_row_A": -0.42, "most_displaced_atom_of_the_slab": "Ti, by 0.60 Å", "adatom's_Hirshfeld_moment_muB_along_the_top_layer's": 0.0, "change_in_the_work_function_eV": 0.05, "atoms_around_the_adatom_A": "Ir 0.00 0.00 0.00; Ti 0.00 -2.34 0.38; Ti 0.00 1.86 -1.52; Ti -1.43 -0.74 -1.87; Ti 1.43 -0.74 -1.87; Ti -2.83 -1.88 0.06; Ti 2.84 -1.88 0.06; Ti -2.83 1.53 -1.18; Ti 2.84 1.53 -1.18; Ti 0.00 -3.26 -2.39"}, "saddle along the step's foot": {"energy_over_the_terrace_site_eV": -0.42, "nearest_neighbours_A": "1 Ti at 2.36, 2 Ti at 2.54, 2 Ti at 2.57", "distance_beyond_the_edge's_row_A": 1.96, "height_over_the_edge's_row_A": -0.31, "most_displaced_atom_of_the_slab": "Ti, by 0.16 Å", "adatom's_Hirshfeld_moment_muB_along_the_top_layer's": 0.0, "change_in_the_work_function_eV": 0.13, "adatom's_rough_share_of_the_motion_along_the_path": 0.43, "atoms_around_the_adatom_A": "Ir 0.00 0.00 0.00; Ti -0.01 -0.90 -2.19; Ti 1.42 -2.10 -0.03; Ti -1.43 -2.09 -0.03; Ti 1.45 1.57 -1.43; Ti -1.46 1.57 -1.42; Ti 2.94 -0.94 -2.03; Ti -2.96 -0.94 -2.03; Ti -0.01 1.30 -3.81; Ti -0.01 4.08 -0.87"}}, "clean_surface": {"work_function_eV": {"PBEsol": 4.04, "r²SCAN+rVV10": 3.88, "RPBE": 3.73}, "largest_Hirshfeld_moment_of_an_atom_muB": {"PBEsol": 0.6, "r²SCAN+rVV10": 1.8, "RPBE": 1.23}}, "free_atom": {"moment_muB": {"PBEsol": 3.0, "r²SCAN+rVV10": 3.0, "RPBE": 3.0}}, "run_times": ["r²SCAN+rVV10 relaxation of a bulk metal in the DFT code (2 atoms): 12 s on 8 vCPUs (AMD EPYC).", "r²SCAN+rVV10 relaxation of a clean slab (108 atoms): 9,922 s on 16 vCPUs (AMD EPYC).", "PBEsol relaxation of a bulk metal in the DFT code (2 atoms): 9 s on 8 vCPUs (AMD EPYC).", "PBEsol relaxation of a clean slab, 2 runs (108 atoms): 1,695 to 2,604 s each on 16 vCPUs (AMD EPYC, Intel Xeon).", "search for sites and paths on the learned potential PET-MAD-S v1.6.0 (109 atoms): 847 s on 8 vCPUs (AMD EPYC).", "PBEsol single points that steer the search in the DFT code, 7 runs (109 atoms): 2,808 to 10,404 s each on 16 vCPUs (AMD EPYC, Intel Xeon, Intel Xeon 6975P-C).", "search for sites and paths on the learned potential PET-OMAD-S v1.0.0, corrected to the DFT points so far, 16 runs (109 atoms): 233 to 720 s each on 8 vCPUs (AMD EPYC, Intel Xeon).", "PBEsol points that settle a minimum, and its search for lower states, in the DFT code, 3 runs (109 atoms): 3,073 to 5,366 s each on 16 vCPUs (AMD EPYC, Intel Xeon Platinum 8488C).", "PBEsol points that settle a saddle, and its search for lower states, in the DFT code, 8 runs (109 atoms): 138 to 328 s each on one H100.", "PBEsol single points that steer the search in the DFT code (109 atoms): 44 s on one H100.", "PBEsol single point of a clean slab, with the search for lower states, in the DFT code (108 atoms): 4,026 s on 16 vCPUs (Intel Xeon 6975P-C).", "PBEsol states of a free atom in the DFT code (1 atoms): 30 s on 8 vCPUs (AMD EPYC).", "PBEsol single points for the adatom's vibrations in the DFT code, 2 runs (109 atoms): 3,675 to 4,044 s each on 16 vCPUs (Intel Xeon).", "PBEsol single points for the adatom's vibrations in the DFT code, 2 runs (109 atoms): 65 to 76 s each on one H100.", "r²SCAN+rVV10 single point of a clean slab, with the search for lower states, in the DFT code (108 atoms): 5,075 s on 16 vCPUs (Intel Xeon).", "r²SCAN+rVV10 states of a free atom in the DFT code (1 atoms): 242 s on 8 vCPUs (AMD EPYC).", "r²SCAN+rVV10 points that settle a minimum, and its search for lower states, in the DFT code, 3 runs (109 atoms): 2,006 to 4,206 s each on 32 vCPUs (AMD EPYC, Intel Xeon).", "r²SCAN+rVV10 points that settle a saddle, and its search for lower states, in the DFT code, 17 runs (109 atoms): 150 to 599 s each on one H100.", "r²SCAN+rVV10 single points that steer the search in the DFT code, 6 runs (109 atoms): 82 to 127 s each on one H100.", "search for sites and paths on the learned potential PET-OMAD-S v1.0.0, corrected to the DFT points so far (109 atoms): 273 s on 16 vCPUs (Intel Xeon).", "r²SCAN+rVV10 points that settle a minimum, and its search for lower states, in the DFT code, 2 runs (109 atoms): 133 to 261 s each on one H100.", "RPBE relaxation of a bulk metal in the DFT code (2 atoms): 9 s on 8 vCPUs (AMD EPYC).", "RPBE relaxation of a clean slab, 2 runs (108 atoms): 930 to 3,519 s each on 16 vCPUs (Intel Xeon).", "RPBE single point of a clean slab, with the search for lower states, in the DFT code (108 atoms): 2,625 s on 16 vCPUs (AMD EPYC 9755).", "RPBE states of a free atom in the DFT code (1 atoms): 49 s on 8 vCPUs (AMD EPYC).", "RPBE points that settle a minimum, and its search for lower states, in the DFT code, 2 runs (109 atoms): 113 to 124 s each on one H100.", "RPBE points that settle a saddle, and its search for lower states, in the DFT code, 6 runs (109 atoms): 66 to 169 s each on one H100.", "RPBE points that settle a minimum, and its search for lower states, in the DFT code (109 atoms): 4,370 s on 16 vCPUs (Intel Xeon).", "RPBE single points that steer the search in the DFT code (109 atoms): 54 s on one H100."]}